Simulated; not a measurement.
{"formula": "Ag8Te", "space_group": "I4/mmm", "property": "orbital make-up of the electronic states", "method": {"name": "r²SCAN, with Löwdin's projections of the states", "program": "our DFT code", "known_error": "In our tests on 61 crystals, our DFT code and VASP agreed within 0.05 eV on a centre and 1 point on a share nine times in ten, but another choice of orbitals often changes a share by 10 to 60% of itself, and typically moves a centre by 0.1 eV, or by 0.3 for an early metal's d and 0.7 for a metal's p."}, "notes": ["Our DFT code projects the states on free atoms' orbitals, made orthogonal by Löwdin's method, and our own script averages over energy, so counts and shares are approximate.", "A shell's centre is the mean energy of the middle 80% of its filled states, over all its element's atoms, and its marks are the means around their 10% and 90% points. Its count includes its share of the bonds, so a formally empty shell has one too.", "Energies are from the Fermi level, and states are counted down to −12 eV, or −17 for Te 5s and Te 5p. A shell may have gaps between its marks, so its centre is a mean and needn't be a level. Weight in a distant band can pull a mark far out, and the centre too.", "Densities of states are of both spins, and are converged to about 5%, except beside narrow peaks and in dips. Those at the Fermi level are averaged over about 0.1 eV, so beside a steep edge they take in its tail.", "These states are calculated without spin–orbit coupling, which would split Te 5p."], "caution": "Some of these results are doubtful; see the notes after them.", "structure": {"cell": {"a": 8.997, "c": 4.128}, "sites": [["Ag", "8h", 0.3264, 0.3264, 0], ["Ag", "8i", 0.3399, 0, 0], ["Te", "2a", 0, 0, 0]], "relaxed_in": "r²SCAN", "starting_structure": "a calculated one from the Alexandria database"}, "values": {"filled_shells": {"Ag 4d": {"electrons_per_atom": 9.9, "centre_eV": -4.72, "lower_mark_eV": -6.0, "upper_mark_eV": -3.5}, "Te 5s": {"electrons_per_atom": 1.9, "centre_eV": -11.86, "lower_mark_eV": -12.6, "upper_mark_eV": -4.6}, "Te 5p": {"electrons_per_atom": 4.7, "centre_eV": -3.79, "lower_mark_eV": -6.6, "upper_mark_eV": -0.8}}, "states_at_the_fermi_level_per_eV_per_atom": 0.27, "mean_states_per_eV_per_atom_in_ranges_from_the_fermi_level": {"−1.5 to 0 eV": 0.29, "−0.3 to 0 eV": 0.24, "0 to 0.3 eV": 0.3, "0 to 1.5 eV": 0.22}, "shares_at_the_fermi_level_percent": {"Te 5p": 19, "Ag 4d": 13, "Te 5s": 1, "the rest": 67}, "states_at_the_fermi_level_per_eV_per_atom_of_its_element": {"Ag 4d": 0.041, "Te 5s": 0.02, "Te 5p": 0.47}}, "ground_state": {"method": "r²SCAN", "program": "our DFT code", "energy_above_hull_meV_per_atom": 58, "magnetic_order": "none"}, "notes_on_the_results": {"notes": ["Within 1.5 eV of the Fermi level the density of states, per eV and atom and averaged over about 0.1 eV, is highest (0.35) at −1.10 eV. Within 1.5 eV of the Fermi level it is lowest (0.18) at +0.90 eV.", "The rest of the states lies in shells that aren't named, such as most elements' outer s, or in no orbital, as between the atoms. At the Fermi level it is so large that the named shells are a poor description. Most metals' empty p shells aren't projected on, so their neighbours' counts and shares take in part of that weight."]}, "run_times": {"this_property": ["Our DFT code, r²SCAN single point with density of states (9 atoms, 10×10×10 k-mesh, 18×18×18 k-mesh for the density of states): 40 s on 16 vCPUs (AMD EPYC)."]}}